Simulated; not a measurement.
{"formula": "CeRhPb", "space_group": "P-62m", "property": "magnetic ground state among collinear orders", "method": {"name": "r²SCAN", "program": "dft", "known_error": "On compounds of Ce, Yb and the actinides in our tests, it told rightly whether a magnet has a net moment or is an antiferromagnet in 29 of 41, and gave moments to 30 of 43 that have no magnetic order."}, "notes": ["The moments are spins alone, and a site's is that within a sphere whose radius is about 0.4 of its atom's shortest bond.", "A label such as Rh2 counts that element's sites, in the structure's order.", "The values with spin–orbit coupling rest on a further run, with no atom moved and the spins started along c. All the others leave it out. A small change in Ce's spin doesn't show that the coupling matters little.", "r²SCAN leaves the 4f electron of trivalent Ce at the Fermi level, which can make an insulator a metal. A partly filled 4f shell has several states in r²SCAN, and a calculation can end in one that is up to 0.1 eV per atom above the lowest.", "r²SCAN can give a metal moments that are too large, or that the real one lacks, and can choose the wrong order.", "The moment on Ce is the spin alone, without the orbital moment, which opposes the spin and is usually larger."], "caution": "Some of these results are doubtful; see the notes after them.", "structure": {"cell": {"a": 7.748, "c": 3.991}, "sites": [["Ce", "3f", 0.411, 0, 0], ["Rh", "1a", 0, 0, 0], ["Rh", "2d", "1/3", "2/3", 0.5], ["Pb", "3g", 0.7417, 0, 0.5]], "relaxed_in": "r²SCAN", "starting_structure": "a calculated one from the Materials Project"}, "values": {"magnetic_order": "antiferromagnetic", "kind_of_order_is_decided_in_this_method": false, "net_moment_μB_per_formula_unit": 0.0, "site_moments_μB": {"Ce": [0.8, -0.8], "Rh2": [0.07, -0.07, 0.02, -0.02]}, "with_spin_orbit": {"sizes_of_spin_moments_μB": {"Ce": 0.77}}, "without_it_on_the_same_k_points": {"sizes_of_spin_moments_μB": {"Ce": 0.8}}, "list_of_orders": [{"order": "the ground state's order (spins opposed in none of the Ce–Ce pairs at 3.99 Å, 1/3 at 4.05 Å and 2/3 at 5.52 Å)", "energy_meV_per_magnetic_atom": -0.4}, {"order": "spins opposed in all of the Ce–Ce pairs at 3.99 Å, none at 4.05 Å and none at 5.52 Å", "energy_meV_per_magnetic_atom": -0.2}, {"order": "parallel spins", "energy_meV_per_magnetic_atom": 0}, {"order": "spins opposed in all of the Ce–Ce pairs at 3.99 Å, 2/3 at 4.05 Å and none at 5.52 Å", "energy_meV_per_magnetic_atom": 0.3}]}, "ground_state": {"method": "r²SCAN", "program": "dft", "energy_above_hull_meV_per_atom": 0}, "notes_on_the_results": {"notes": ["By their coarse meshes of k-points, the list's energies can be several meV off.", "Learned potentials relaxed some other structures of this formula and put them higher, and DFT didn't calculate them, so one may still be lower.", "The magnetic order is undecided, since the lowest states are too close to rank with confidence. One of them has a net moment of 0.8 μB per formula unit, and the values are for another. Spins are parallel out to 3.99 Å, and opposed in 1/3 of the Ce–Ce pairs at 4.05 Å and in 2/3 at 5.52 Å. The spins form (100) layers 1.2 to 2.8 Å apart, three up and three down.", "This is the lowest state found from eight collinear starts. The list's distances and energies, per Ce, are from rougher runs with fewer k-points, on the structure relaxed from parallel spins. With the full k-points, and relaxed only where that promised a gain, this state lies 0.4 meV per Ce below parallel spins. Relaxing this order promised next to no gain, so its structure is the one to which the parallel start relaxed. The list leaves out further states, from +0.5 up."]}}